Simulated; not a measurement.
{"property": "adsorption energy", "adsorbate": "TiF4", "adsorbate_name": "titanium tetrafluoride", "adsorbate_formula": "F4Ti", "surface": "bare CoSi₂(111), ending in a Si–Co–Si trilayer", "series": ["Adsorption of compounds of Ti on bare CoSi₂(111), ending in a Si–Co–Si trilayer, changing the ligands", "Adsorption of the compounds MF4 on bare CoSi₂(111), ending in a Si–Co–Si trilayer, changing the central atom M", "Adsorption of TiF4 on bare silicides and aluminides, changing the compound"], "definition": "The energy of the slab with one adsorbate, less those of the relaxed clean slab and the free adsorbate, so that a negative one means binding. It has no zero-point, thermal or spin–orbit term.", "method": "Plane-wave PAW DFT, with a dipole correction and Gaussian smearing of 0.2 eV, extrapolated to none. r²SCAN+rVV10 relaxed the slabs at a cutoff of 570 eV with a shifted 3×3 mesh. rev-vdW-DF2 and vdW-DF2 each relaxed the lowest structure and its references again, with no search of its own (so a looser form may be lower in it) and with the slab scaled to its own lattice, at 510 eV (570 for vdW-DF2). The free adsorbate is in a box, at Γ with 0.01 eV of smearing. The DFT code's cutoffs are the middle of a smooth edge, and its single points have its search for lower electronic states. The slab's runs have no spin, and that with the adsorbate was tested for a magnetic state.", "slab": "The slab was cut from the bulk crystal, with 3 Si–Co–Si trilayers. The lowest is held at the bulk's places. Its cell has 54 Si and 27 Co, and one adsorbate on one side, which is 0.91 per nm².", "search": "The learned potential PET-MAD with D3 and another learned potential proposed poses from 208 starts and 48 further moves. DFT took a few steps in 12 trials, and went on to relax 6. The search was for the whole molecule, and didn't look for its reactions, whose products may lie much lower. Starts were put in contact, so a barrier may lie between the gas and a structure here.", "known_errors": "This sort of face wasn't checked against measurements. On others r²SCAN+rVV10 mostly bound small adsorbates too strongly, with mean errors of 23% for atoms, radicals and CO on bare metals, 31% for other molecules there and 41% on bare conducting compounds. Against the RPA on its own structures, on Cu, Ru, Mo and TiN, r²SCAN+rVV10 bound molecules more strongly by 0.42 eV on average (44%, in 38 cases), and atoms and radicals by 0.45 eV (12%, in 17). rev-vdW-DF2 did so by 21% and 13%. In 70 random cases, two searches that were at least as thorough as this one differed by over 0.05 eV in five (by up to 1.2 eV, or about 50%), and in a sixth only one of them found a minimum with the molecule whole. So a lower structure is missed in a few per cent or more. In 25 cases, 1.3 to 2 times the area moved the energy by 0.02 eV on average (1%), and 0.19 at most. On ten metallic faces two more held layers moved CO's and O's energies by 0.06 eV on average (2%), and by 0.13 at most.", "adsorption_energy_eV": {"r²SCAN+rVV10": -1.05, "rev-vdW-DF2": -0.62, "vdW-DF2": -0.07}, "agreement": "The 3 functionals agree on the sign. They span 0.98 eV, or 93% of r²SCAN+rVV10's value.", "in_r²SCAN+rVV10": {"geometry": {"about": "A bond here is a distance within 0.4 Å of the sum of two covalent radii, or 0.3 Å with H.", "binding": "Its Ti is bonded to 1 Co of the surface; 2 of its F are each bonded to 1 Si of the surface.", "bonds_to_the_surface": {"adsorbate Ti (which had bonds to 4 F) to surface Co": {"ang": [2.45], "bond_index_ICOBI": [0.62]}, "adsorbate F (which had bonds to 1 Ti) to surface Si": {"ang": [1.75, 1.75], "bond_index_ICOBI": [0.42, 0.42]}}, "height_of_its_lowest_F_over_the_outermost_Si_ang": 1.73, "its_most_changed_bonds_free_and_adsorbed_ang": {"Ti–F": [[1.748, 2.042], [1.748, 2.04], [1.748, 1.772], [1.748, 1.757]]}, "largest_move_in_the_slab_but_for_H_ang": {"Co": 0.16}, "shortest_distance_to_its_periodic_images_ang": 7.24}, "parts_of_the_energy_eV": {"straining_the_slab": 0.19, "straining_the_adsorbate": 2.95, "joining_the_two_in_those_shapes": -4.19}, "rVV10's_term_within_the_whole_eV": -0.35, "bader_charges_e": {"net_on_the_adsorbate's_atoms": -0.86, "at_its_closest_bonds_before_and_after": {"adsorbate Ti (which had bonds to 4 F)": [2.42, 2.1], "surface Co": [-1.02, -1.2], "adsorbate F (which had bonds to 1 Ti)": [-0.61, -0.85], "surface Si": [0.41, 0.97]}}, "dipole_of_the_free_adsorbate_debye": 0.0, "work_function_clean_and_covered_eV": [5.33, 5.42], "d_band_centre_of_the_clean_site_from_the_fermi_level_eV": {"Co": -1.27}, "vibrations": {"about": "Harmonic and unscaled. The slab is fixed but for atoms bonded to the adsorbate (unless 6.5 or more times as heavy as their partner), so some modes are partly the slab's. The zero-point change is with all of it fixed. The adsorbed list has only modes with over 12% of their kinetic energy on the adsorbate. Modes against the surface are rough, and those under 100 cm⁻¹ aren't listed.", "free_per_cm": [801, 798, 798, 707, 214, 213, 213, 188, 188], "adsorbed_per_cm": [768, 679, 577, 558, 374, 351, 349, 291, 271, 258, 242, 223, 191, 178, 160, 146, 122], "change_of_zero_point_energy_on_adsorption_eV": 0.01}, "other_relaxed_structures": [{"binding": "Its Ti is bonded to 1 Co and 1 Si of the surface; 2 of its F are each bonded to 1 Si of the surface.", "closest_bonds": ["adsorbate Ti (which had bonds to 4 F) to surface Co, 2.64 Å", "adsorbate Ti (which had bonds to 4 F) to surface Si, 2.61 Å"], "energy_from_the_same_zero_eV": -0.95}, {"binding": "Its Ti is bonded to 1 Si of the surface; 2 of its F are each bonded to 1 Si of the surface.", "closest_bonds": ["adsorbate Ti (which had bonds to 4 F) to surface Si, 2.50 Å", "adsorbate F (which had bonds to 1 Ti) to surface Si, 1.71 Å"], "energy_from_the_same_zero_eV": -0.88}, {"binding": "No atom of it is within bonding distance of the surface, and it has no ordinary hydrogen bond.", "energy_from_the_same_zero_eV": -0.32}, {"binding": "It is split into F3Ti (bonded to the surface's Co and Si) and F (bonded to the surface's Si). Within the adsorbate 1 Ti–F bond opened.", "energy_from_the_same_zero_eV": -1.07}], "structure": {"about": "In Å, from the slab's nearest atom, with z along the outward normal.", "cell_ang": [[11.259, 0.0, 0.0], [-5.629, 9.75, 0.0], [0.0, 0.0, 25.0]], "adsorbate": ["Ti 0.53 -1.96 1.93", "F -0.68 -2.65 3.00", "F 1.79 -3.55 1.74", "F 1.98 -1.13 2.50", "F -0.21 -0.07 1.74"], "nearest_atoms_of_the_slab": ["Si 0.00 0.00 0.00", "Si 1.97 -3.41 0.01", "Co 0.09 -2.22 -0.47", "Co -1.85 1.01 -0.77", "Co 1.92 -5.52 -0.76", "Si -1.82 -3.32 0.08", "Si 3.80 -0.08 -0.02", "Co 1.92 1.01 -0.69", "Co 3.80 -2.26 -0.68", "Si -1.80 -1.19 -1.39", "Si 0.04 -4.38 -1.39", "Si 1.94 -1.16 -1.38", "Si 0.06 2.12 -1.40", "Si 3.83 -4.42 -1.40"]}}, "as_the_other_functionals_relaxed_it": {"rev-vdW-DF2": {"lattice_longer_by_percent": 0.8, "bond_from_its_Ti_to_Co_ang": 2.46}, "vdW-DF2": {"lattice_longer_by_percent": 3.1, "bond_from_its_Ti_to_Co_ang": 2.5}}, "orbital_levels_from_the_vacuum_eV": {"about": "An empty level within 1.2 eV of the vacuum is left out.", "r²SCAN+rVV10": {"free_adsorbate": {"highest_filled": -10.9, "lowest_empty": -3.96}}}, "runs_below": "They are those on the slab with its adsorbate, and any that ran out of memory. The references' had like inputs, and are left out with their warnings. The first steps were stopped after six on purpose, which the DFT code can call a failure.", "run_times": ["relaxations with a learned potential, and not DFT (86 atoms): 27 s on one shared H100.", "search for poses with the learned potential PET-MAD-S 1.6.0 and D3 (86 atoms): 1,290 s on 16 vCPUs (AMD EPYC).", "r²SCAN+rVV10 first steps from several poses in the DFT code, 4 runs (86 atoms): 662 to 834 s each on 8 vCPUs (AMD EPYC, Intel Xeon).", "r²SCAN+rVV10 relaxation, 3 runs (86 atoms): 277 to 389 s each on 8 vCPUs (AMD EPYC, Intel Xeon).", "r²SCAN+rVV10 forces at displaced structures, for vibrations, in the DFT code (86 atoms): 10,396 s on 8 vCPUs (Intel Xeon).", "r²SCAN+rVV10 single point (86 atoms): 648 s on 16 vCPUs (Intel Xeon).", "r²SCAN+rVV10 single point, 4 runs (86 atoms): 425 to 793 s each on 8 vCPUs (Intel Xeon).", "rev-vdW-DF2 relaxation (86 atoms): 169 s on 8 vCPUs (AMD EPYC).", "rev-vdW-DF2 single point (86 atoms): 120 s on 8 vCPUs (Intel Xeon).", "vdW-DF2 relaxation (86 atoms): 561 s on 8 vCPUs (Intel Xeon).", "vdW-DF2 single point (86 atoms): 323 s on 8 vCPUs (Intel Xeon)."]}